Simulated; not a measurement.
{"formula": "K8(H6TeO6)(P8O24)·2H2O", "space_group": "P-1", "property": "Bader charges", "method": {"name": "r²SCAN, with Bader's analysis of the density", "program": "our DFT code", "known_error": "In our tests on over 100 crystals, our DFT code's and VASP's mean charges of an element differed by 0.01 e in the median, and by about 0.3 e at most, in perchlorates, where our DFT code's match a calculation with all the electrons."}, "notes": ["Sites are numbered by element in the order of the structure's list, and are given only where an element's atoms differ by 0.05 e or more.", "A Bader charge is not an oxidation state: in a salt it's usually smaller, and in an alloy it also counts how the atoms share the space.", "Our own script averages the atoms' charges, and gives any maximum of the density on a bond between two like atoms of a non-metal or metalloid to those atoms.", "The values leave out spin–orbit coupling.", "The remaining notes are on the crystal's structure and ground state.", "The gap in r²SCAN is typically 20 to 30% too narrow, by our tests."], "caution": "The crystal's structure or ground state is in some doubt; see the notes after the results.", "structure": {"cell": {"a": 7.539, "b": 10.64, "c": 11.283, "alpha": 66.97, "beta": 79.85, "gamma": 71.48}, "sites": [["K", "2i", 0.0778, 0.6179, 0.0218], ["K", "2i", 0.1594, 0.5871, 0.355], ["K", "2i", 0.2592, 0.1087, 0.5623], ["K", "2i", 0.3668, 0.0843, 0.151], ["H", "2i", 0.0496, 0.6597, 0.7096], ["H", "2i", 0.1501, 0.8903, 0.8366], ["H", "2i", 0.179, 0.1589, 0.84], ["H", "2i", 0.1597, 0.34, 0.2613], ["H", "2i", 0.3004, 0.8253, 0.0646], ["P", "2i", 0.2887, 0.805, 0.4669], ["P", "2i", 0.3721, 0.3202, 0.6713], ["P", "2i", 0.4313, 0.4209, 0.8652], ["P", "2i", 0.4353, 0.7191, 0.7207], ["Te", "1a", 0, 0, 0], ["O", "2i", 0.024, 0.9035, 0.8812], ["O", "2i", 0.0428, 0.1681, 0.8627], ["O", "2i", 0.0422, 0.3662, 0.2207], ["O", "2i", 0.1022, 0.8098, 0.4379], ["O", "2i", 0.2076, 0.3813, 0.5911], ["O", "2i", 0.264, 0.9308, 0.0254], ["O", "2i", 0.2956, 0.3657, 0.9697], ["O", "2i", 0.2944, 0.7315, 0.6222], ["O", "2i", 0.358, 0.9332, 0.4225], ["O", "2i", 0.3664, 0.8457, 0.76], ["O", "2i", 0.3631, 0.6478, 0.1223], ["O", "2i", 0.3666, 0.3195, 0.3299], ["O", "2i", 0.379, 0.4364, 0.7267], ["O", "2i", 0.3878, 0.5876, 0.8419], ["O", "2i", 0.3902, 0.1791, 0.7777], ["O", "2i", 0.4383, 0.6816, 0.4211]], "relaxed_in": "r²SCAN", "starting_structure": "a measured one from the Crystallography Open Database"}, "values": {"mean_charges_e": {"K": 0.89, "H": 0.63, "P": 3.85, "Te": 3.48, "O": -1.49}, "charges_of_unlike_sites_e": {"O1": -1.25, "O2": -1.26, "O3": -1.25, "O4": -1.56, "O5": -1.56, "O6": -1.25, "O7": -1.56, "O8": -1.61, "O9": -1.56, "O10": -1.55, "O11": -1.55, "O12": -1.55, "O13": -1.61, "O14": -1.61, "O15": -1.55, "O16": -1.61}, "mean_basin_volumes_Å3": {"K": 20.1, "H": 1.8, "P": 3.0, "Te": 8.5, "O": 17.6}}, "ground_state": {"method": "r²SCAN", "program": "our DFT code", "energy_above_hull_meV_per_atom": 26, "magnetic_order": "none"}, "notes_on_the_results": {"notes": ["The remaining notes are on the crystal's structure and ground state.", "Learned potentials relaxed some other structures of this formula and put them higher, and DFT didn't calculate them, so one may still be lower."]}, "run_times": {"this_property": ["Our DFT code, r²SCAN single point with Bader charges (59 atoms, 60 k-points): 56 s on 16 vCPUs (AMD EPYC)."]}}